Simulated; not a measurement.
{"formula": "CsRbBeCl4", "space_group": "P2_1/m", "property": "band gap", "method": {"name": "HSE06, without phonons or spin–orbit coupling, but for the values that name the coupling", "program": "dft"}, "notes": ["Coordinates of k are in the reciprocal axes of the conventional cell."], "structure": {"cell": {"a": 6.43, "b": 6.908, "c": 9.626, "beta": 111.25}, "sites": [["Cs", "2e", 0.1297, 0.25, 0.3916], ["Rb", "2e", 0.2955, 0.25, 0.9754], ["Be", "2e", 0.6506, 0.25, 0.7741], ["Cl", "2e", 0.8158, 0.25, 0.0038], ["Cl", "2e", 0.8708, 0.25, 0.6687], ["Cl", "4f", 0.4573, 0.0099, 0.7206]], "relaxed_in": "r²SCAN+rVV10", "starting_structure": "a calculated one from the Alexandria database"}, "values": {"band_gap_eV": 6.98, "gap_type": "indirect", "valence_top_at": "zone-boundary point k = (0.5, 0, −0.5)", "conduction_bottom_at": "Γ", "least_direct_gap_eV": 7.02, "least_direct_gap_at": "Γ", "band_gap_with_spin_orbit_eV": 6.97}, "ground_state": {"method": "r²SCAN+rVV10", "program": "dft", "energy_above_hull_meV_per_atom": 6, "band_gap_eV": 6.25, "magnetic_order": "none"}, "notes_on_the_results": {"notes": ["The gap with spin–orbit coupling is HSE06's, less the 0.01 eV that the coupling takes from the gap in r²SCAN on this structure."], "on_the_method": {"known_error": "In our tests on 19 halides to which it gave over 6 eV, HSE06 was 2 eV narrower than the measured gap on average."}}, "run_times": {"this_property": ["HSE06 single point with band energies (14 atoms, 18 k-points, bands at 6 k-points): 15 s on 16 vCPUs (Intel Xeon).", "r²SCAN single point, 2 runs (14 atoms): 5 s (24 k-points) and 9 s (96 k-points) on 4 vCPUs (AMD EPYC).", "r²SCAN single point with band energies (14 atoms, 24 k-points, bands at 84 k-points): 12 s on 16 vCPUs (Intel Xeon).", "r²SCAN single point with band energies (14 atoms, 24 k-points, bands at 25 k-points): 17 s on 4 vCPUs (Intel Xeon).", "r²SCAN+SOC single point with band energies (14 atoms, 24 k-points, with a search for the band edges over many further k-points): 45 s on 16 vCPUs (Intel Xeon).", "Together these used 21 vCPU-minutes.", "Of these, the runs added for a study of the band edges with spin–orbit coupling (methods run: r²SCAN, r²SCAN+SOC) used 17 vCPU-minutes.", "A calculation may also rest on runs that weren't added for it."]}}